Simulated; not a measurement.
{"formula": "KGd(SeO4)2", "space_group": "P-3m1", "property": "phonon spectrum", "method": {"name": "harmonic phonons by finite displacements in r²SCAN", "program": "Our DFT code for the forces and phonopy 4.13 for the interpolation, with our own scripts for the force constants and sums", "known_error": "In our tests of r²SCAN, 11 of 136 crystals with a measured structure had an imaginary mode, and in 7 crystals whose lowest mode was at 20i to 73i cm⁻¹, VASP's lay within 9 cm⁻¹ of it."}, "notes": ["The force constants are from frozen waves at 4 distinct wavevectors, on a superlattice that is at least 11 Å across.", "The LO–TO splitting is from Born charges and ε∞ found by perturbation theory in our DFT code with PBEsol, on the crystal as relaxed in PBEsol, so the longitudinal modes and the highest frequency are less sure than the rest.", "The optical frequencies at Γ are without the shift of the longitudinal modes.", "The zone's boundary is listed only where a wave doubles the cell.", "The dispersion's lines are in the reciprocal axes of the conventional cell, and run from Γ up to the wave that doubles the primitive cell. A point with * is interpolated, which is least sure for the lowest branches, and can make a real mode imaginary. At ζ = 0 the longitudinal modes have their shift for that direction.", "A negative frequency is an imaginary one.", "The remaining notes are on the crystal's structure and ground state.", "The gap in r²SCAN is typically 20 to 30% too narrow, by our tests.", "r²SCAN can choose the wrong magnetic order, or give one to a crystal that really has none."], "caution": "Some of these results are doubtful; see the notes after them.", "structure": {"cell": {"a": 5.682, "c": 7.596}, "sites": [["K", "1a", 0, 0, 0], ["Gd", "1b", 0, 0, 0.5], ["Se", "2d", "1/3", "2/3", 0.2304], ["O", "2d", "1/3", "2/3", 0.0185], ["O", "6i", 0.1771, 0.8229, 0.3093]], "relaxed_in": "r²SCAN", "starting_structure": "a calculated one, made by putting other elements into a structure from the Materials Project or the Crystallography Open Database and relaxing it with the learned potential PET-OMat"}, "values": {"has_imaginary_modes": true, "most_imaginary_frequency_cm-1": -43, "most_imaginary_at": "A", "highest_frequency_cm-1": 987, "optical_frequencies_at_gamma_cm-1": [-38, 42, 42, 56, 56, 56, 104, 104, 145, 147, 147, 154, 154, 156, 211, 306, 306, 323, 323, 376, 403, 403, 405, 405, 419, 828, 828, 838, 838, 892, 913, 941, 976], "highest_longitudinal_frequency_at_gamma_cm-1": 984, "frequencies_at_zone_boundary_cm-1": {"A": [-43, -43, -37, 35, 35, 42, 56, 86, 86, 113, 113, 116, 116, 138, 168, 168, 168, 236, 306, 306, 322, 322, 400, 400, 407, 407, 417, 420, 828, 828, 838, 838, 908, 913, 974, 987], "L": [-34, 29, 60, 69, 78, 81, 84, 105, 110, 124, 128, 137, 144, 148, 153, 153, 173, 189, 299, 311, 318, 320, 386, 390, 405, 406, 417, 430, 831, 840, 858, 890, 897, 937, 945, 970], "M": [16, 21, 32, 42, 58, 98, 101, 105, 112, 115, 129, 138, 138, 139, 162, 168, 171, 200, 296, 313, 314, 322, 388, 396, 398, 413, 418, 423, 832, 840, 853, 894, 897, 943, 950, 967]}, "dispersion_cm-1": {"(ζ, 0, 0)": {"ζ = 0": [-38, 0, 0, 0, 42, 50, 56, 56, 56, 104, 105, 145, 147, 147, 154, 156, 211, 214, 306, 310, 323, 323, 376, 403, 405, 405, 413, 419, 828, 839, 839, 892, 913, 941, 942, 976], "ζ = 1/4*": [-14, 27, 27, 52, 54, 70, 74, 84, 91, 111, 116, 136, 136, 143, 154, 164, 195, 209, 301, 312, 319, 321, 380, 397, 406, 412, 412, 422, 830, 839, 846, 892, 904, 941, 948, 971], "ζ = 1/2": [16, 21, 32, 42, 58, 98, 101, 105, 112, 115, 129, 138, 138, 139, 162, 168, 171, 200, 296, 313, 314, 322, 388, 396, 398, 413, 418, 423, 832, 840, 853, 894, 897, 943, 950, 967]}, "(ζ, ζ, 0)": {"ζ = 0": [-38, 0, 0, 0, 42, 50, 56, 56, 56, 104, 105, 145, 147, 147, 154, 156, 211, 214, 306, 310, 323, 323, 376, 403, 405, 405, 413, 419, 828, 839, 839, 892, 913, 941, 942, 976], "ζ = 1/3*": [-20, 45, 45, 84, 84, 87, 90, 90, 123, 128, 128, 136, 136, 136, 168, 175, 175, 175, 296, 311, 311, 322, 391, 391, 399, 412, 424, 424, 838, 838, 854, 895, 895, 946, 946, 963], "ζ = 1/2": [16, 21, 32, 42, 58, 98, 101, 105, 112, 115, 129, 138, 138, 139, 162, 168, 171, 200, 296, 313, 314, 322, 388, 396, 398, 413, 418, 423, 832, 840, 853, 894, 897, 943, 950, 967]}, "(0, 0, ζ)": {"ζ = 0": [-38, 0, 0, 0, 42, 42, 56, 56, 56, 104, 104, 147, 147, 154, 154, 156, 160, 234, 306, 306, 323, 323, 403, 403, 405, 405, 412, 419, 828, 828, 839, 839, 908, 913, 976, 984], "ζ = 1/4*": [-38, -27, -27, 24, 24, 29, 56, 79, 79, 103, 103, 133, 133, 145, 164, 164, 166, 235, 306, 306, 323, 323, 401, 401, 406, 406, 414, 420, 828, 828, 838, 838, 908, 913, 975, 986], "ζ = 1/2": [-43, -43, -37, 35, 35, 42, 56, 86, 86, 113, 113, 116, 116, 138, 168, 168, 168, 236, 306, 306, 322, 322, 400, 400, 407, 407, 417, 420, 828, 828, 838, 838, 908, 913, 974, 987]}}, "density_of_states": {"bin_width_cm-1": 50, "percent_of_modes": [7, 13, 17, 10, 1, 1, 10, 6, 11, 0, 0, 0, 0, 0, 0, 0, 7, 6, 5, 4], "percent_imaginary": 1.9}, "mean_frequency_cm-1": null, "zero_point_energy_meV_per_atom": null, "vibrational_entropy_J_per_K_mol_atoms": null, "isochoric_heat_capacity_J_per_K_mol_atoms": null}, "ground_state": {"method": "r²SCAN", "program": "our DFT code", "energy_above_hull_meV_per_atom": 0, "magnetic_order": "ferromagnetic", "kind_of_order_is_decided_in_this_method": false}, "notes_on_the_results": {"notes": ["There are imaginary modes at 3 of the 4 wavevectors that were calculated. The lowest calculated mode is 43i cm⁻¹ at A. It has 63% of its kinetic energy on O and 30% on K. K moves furthest. So the crystal would distort at 0 K, unless zero-point motion prevents it. Heat can make such a structure stable, which harmonic phonons can't show.", "The sums over the modes don't count as values, since they need every mode to be real. With every imaginary mode, which is 1.9% of all, taken as a real one of the same size, the sums over the zone give a mean frequency of 355 cm⁻¹, a zero-point energy of 66.0 meV per atom, and at 298 K an entropy of 27.2 and a heat capacity of 18.9 J/(K·mol of atoms). The lowest gap in the spectrum runs from 236 to 296 cm⁻¹.", "The forces are those of its calculated ferromagnetic order at 0 K.", "The remaining notes are on the crystal's structure and ground state.", "The crystal's relaxation began in space group P321 with 12 atoms in the primitive cell, and ended within 0.03 Å of the higher symmetry of space group P-3m1.", "The magnetic order is undecided, since the lowest states are too close to rank with confidence.", "The gap depends on the order: in r²SCAN and on the same k-points, another state, with opposed spins and no net moment, has a gap that is 0.11 eV wider."]}, "run_times": {"this_property": ["Our DFT code, r²SCAN single point (12 atoms, 4×4×4 k-mesh, spin-polarised): 33 s on 4 vCPUs (Intel Xeon).", "Our DFT code, r²SCAN single point, 42 runs (spin-polarised): from 11 s (12 atoms, 4×4×4 k-mesh) to 43 s (24 atoms, 32 k-points) on 16 vCPUs, summing to 17 min.", "Our DFT code, PBEsol single point, 2 runs (12 atoms, spin-polarised): 12 s (48 k-points) and 24 s (240 k-points) on 4 vCPUs (Intel Xeon).", "Our DFT code, PBEsol relaxation (12 atoms, 48 k-points, spin-polarised, 6 steps): 26 s on 4 vCPUs (Intel Xeon).", "Our DFT code, PBEsol single point with band energies (12 atoms, 240 k-points, bands at 40 k-points, spin-polarised): 11 s on 16 vCPUs (Intel Xeon).", "Our DFT code, PBEsol single point with band energies (12 atoms, 240 k-points, bands at 19 k-points, spin-polarised): 30 s on 4 vCPUs (Intel Xeon).", "Our DFT code, PBEsol DFPT permittivity and Born charges with their ground state (12 atoms, 48 k-points, further k-points of its own for the field's response, spin-polarised): 27 s on 16 vCPUs (Intel Xeon).", "phonopy, phonon spectrum and thermal properties from given force constants (12 atoms): 3 s on 4 vCPUs (AMD EPYC).", "phonopy, phonon density of states from given force constants (12 atoms): 2 s on 4 vCPUs (AMD EPYC).", "phonopy, phonon dispersion from given force constants (12 atoms): 1 s on 4 vCPUs (AMD EPYC).", "Together these used 4.9 vCPU-hours."]}}